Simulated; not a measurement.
{"material": "amorphous In₅₁Sn₃₆Ga₁₃ oxide", "family": "amorphous oxide semiconductors", "design": {"base": "In", "second": "Ga", "second_percent": 13, "third": "Sn", "third_percent": 36, "fourth": null, "fourth_percent": 0}, "nominal_atomic_percent": {"Ga": 4.85, "In": 19.03, "O": 62.69, "Sn": 13.43}, "method": "One cell of this glass, which learned potentials quenched from the melt and DFT then relaxed. One cell's values scatter about the glass's. Springs kept the hot anions from pairing. So fast a quench leaves more disorder than a real glass has, and the composition may really crystallise or unmix. VASP then calculated the cells in r²SCAN+rVV10 at one k-point, without spin. A cell counts as relaxed if no force is over 0.15 eV/Å. A learned potential proposes how the ions follow a strain or a field, and directions in which it slides are pinned. That can leave one cell's modulus a fifth too high. The moduli are Voigt's averages, an upper bound. Neighbours are counted within 1.32 times the cation's usual distance to its three nearest anions, and their means are over the cations. The mean bond length averages each kind of bond's median. The formation energy is from the elements' crystals and molecules, whose runs had their own cutoff and k-meshes, with no correction. The electrons' responses are plain r²SCAN's. The spectrum is of independent electrons on a finer mesh, with the empty bands raised by HSE06's shift. Tauc's line is fitted where α is 30,000 to 200,000 per cm, and no gap is given where it ends well below the cells' lowest transitions. The index is at 633 nm, from ε∞ in a finite field, with that spectrum's dispersion.", "check_against_measurements": {"summary": "Against measurements on dense films and bulk glasses of oxides and oxynitrides, this method's mean error, and its root-mean-square error in a change, were: density 1% low and 5% (45 cases); Young's modulus 18% low and 21% (29 cases); index 1% high and 3% (34 cases); dielectric constant κ 3% low and 37% (76 cases); Tauc gap 13% low and 23% (31 cases, and 1 with no value). Over amorphous materials of all sorts, they were 1% high and 2% for 50 bond lengths, and 1% high and 13% for 53 coordination numbers. No formation energy or thermal conductivity was compared.", "properties": {"density": {"bar": "met", "least_change_taken_as_resolved": "12%"}, "Young's modulus": {"bar": "missed, with an error in a change of 21% (23% among films), against a bar of 11% and 64% for predicting no change", "least_change_taken_as_resolved": "26%"}, "refractive index": {"bar": "missed, with an error in a change of 4.1% among films, against a bar of 3.5% and 19% for predicting no change", "least_change_taken_as_resolved": "7%"}, "dielectric constant κ": {"bar": "missed, with an error in a change of 37% (45% among films), against a bar of 15% and 90% for predicting no change", "least_change_taken_as_resolved": "57%"}, "mean bond length": {"bar": "missed, with an error in a change of 2.7% among films, against a bar of 2% and 22% for predicting no change", "least_change_taken_as_resolved": "4%"}, "mean coordination number": {"bar": "missed, with an error in a change of 13% (15% among films), against a bar of 10% and 69% for predicting no change", "least_change_taken_as_resolved": "17%"}}}, "atoms_in_the_cell": {"Ga": 5, "In": 19, "O": 62, "Sn": 13}, "density_g_per_cm3": 6.456, "youngs_modulus_gpa": 115.951, "mean_coordination": 5.486, "mean_bond_length_angstrom": 2.079, "formation_energy_ev_per_atom": -1.794, "bulk_modulus_gpa": 101.336, "shear_modulus_gpa": 44.28, "failures": [], "structure_from_the_learned_potential": {"cubic_cell_side_angstrom": 10.935, "positions_angstrom": {"Ga": [[9.838, 8.827, 8.625], [5.684, 2.388, 4.029], [9.641, 4.284, 10.81], [3.407, 2.682, 6.436], [9.91, 2.988, 2.353]], "In": [[2.18, 2.59, 3.716], [8.581, 8.719, 5.474], [1.646, 4.142, 9.085], [5.711, 5.112, 2.929], [8.836, 1.408, 4.418], [6.174, 8.096, 2.717], [0.91, 1.563, 0.829], [4.469, 9.72, 10.888], [3.958, 2.93, 0.509], [5.76, 0.707, 8.749], [8.419, 4.883, 4.557], [6.865, 3.054, 6.943], [4.047, 7.532, 5.329], [10.747, 3.439, 6.187], [3.41, 10.673, 2.938], [1.62, 7.62, 8.164], [6.78, 5.323, 10.189], [9.248, 7.066, 2.017], [5.783, 10.596, 5.364]], "O": [[5.667, 6.261, 1.139], [9.872, 1.545, 6.244], [4.743, 9.427, 1.924], [6.32, 9.753, 9.91], [3.214, 4.123, 7.608], [3.005, 8.16, 0.085], [0.542, 4.787, 10.698], [0.921, 3.353, 2.263], [6.15, 9.985, 7.311], [0.262, 1.564, 8.633], [2.795, 6.182, 9.172], [7.671, 8.184, 1.282], [9.985, 2.517, 0.481], [2.989, 4.993, 1.274], [9.836, 3.36, 4.227], [2.601, 1.072, 7.038], [8.597, 4.174, 6.63], [1.709, 3.214, 5.601], [9.032, 10.34, 4.185], [0.718, 9.206, 4.989], [5.067, 2.025, 7.218], [5.497, 3.13, 2.145], [0.357, 8.266, 9.702], [6.451, 4.072, 4.654], [10.088, 5.804, 5.542], [1.987, 0.56, 4.28], [2.332, 2.394, 10.103], [6.631, 8.82, 4.647], [9.786, 4.969, 1.768], [7.679, 1.651, 8.398], [7.592, 0.23, 1.174], [4.919, 7.208, 7.14], [2.159, 7.112, 6.166], [8.28, 8.183, 9.457], [6.946, 1.534, 5.318], [0.086, 4.656, 7.852], [1.617, 9.562, 2.347], [7.861, 7.246, 6.938], [3.782, 9.608, 5.17], [1.45, 5.923, 3.603], [9.887, 7.92, 3.854], [0.349, 7.138, 1.34], [9.24, 9.871, 7.164], [5.534, 6.988, 9.554], [7.734, 3.816, 0.234], [2.893, 1.587, 1.846], [5.19, 0.632, 3.637], [10.543, 7.497, 7.425], [10.69, 1.056, 2.681], [7.593, 6.226, 3.214], [1.495, 10.738, 10.767], [8.833, 5.452, 9.529], [3.862, 10.836, 9.308], [5.536, 1.72, 10.691], [4.701, 6.802, 3.594], [1.661, 9.723, 7.773], [4.64, 4.604, 10.17], [10.048, 9.419, 1.292], [6.353, 4.76, 8.089], [4.033, 2.951, 4.678], [9.526, 10.494, 9.678], [8.079, 2.484, 2.708]], "Sn": [[4.528, 5.498, 8.181], [1.993, 0.564, 8.934], [6.56, 8.256, 8.266], [1.022, 5.304, 1.732], [9.441, 0.782, 8.041], [1.004, 8.864, 0.534], [10.742, 10.016, 3.202], [9.345, 5.851, 7.59], [8.214, 9.692, 0.07], [2.06, 10.399, 5.922], [3.913, 6.354, 0.123], [0.561, 7.088, 4.896], [7.079, 2.101, 1.01]]}}, "structure_relaxed_by_dft": {"cubic_cell_side_angstrom": 10.922, "positions_angstrom": {"Ga": [[9.839, 8.816, 8.609], [5.686, 2.382, 4.016], [9.633, 4.276, 10.795], [3.402, 2.689, 6.425], [9.895, 2.988, 2.356]], "In": [[2.176, 2.595, 3.712], [8.557, 8.696, 5.458], [1.647, 4.143, 9.074], [5.699, 5.105, 2.931], [8.821, 1.397, 4.409], [6.164, 8.082, 2.708], [0.911, 1.559, 0.826], [4.466, 9.708, 10.87], [3.951, 2.919, 0.502], [5.754, 0.702, 8.735], [8.407, 4.886, 4.554], [6.855, 3.058, 6.935], [4.047, 7.52, 5.318], [10.731, 3.422, 6.191], [3.399, 10.66, 2.933], [1.626, 7.611, 8.156], [6.782, 5.334, 10.186], [9.23, 7.048, 2.014], [5.772, 10.587, 5.358]], "O": [[5.667, 6.251, 1.14], [9.873, 1.519, 6.225], [4.735, 9.412, 1.918], [6.323, 9.748, 9.904], [3.214, 4.129, 7.6], [3.001, 8.147, 0.091], [0.553, 4.778, 10.694], [0.921, 3.355, 2.263], [6.149, 9.97, 7.301], [0.263, 1.571, 8.613], [2.794, 6.178, 9.17], [7.661, 8.176, 1.277], [9.971, 2.503, 0.475], [2.992, 4.988, 1.284], [9.817, 3.356, 4.232], [2.606, 1.071, 7.031], [8.591, 4.167, 6.633], [1.705, 3.223, 5.597], [9.001, 10.316, 4.169], [0.713, 9.201, 4.98], [5.062, 2.029, 7.214], [5.487, 3.128, 2.134], [0.363, 8.237, 9.695], [6.445, 4.076, 4.656], [10.074, 5.802, 5.533], [1.979, 0.571, 4.276], [2.329, 2.389, 10.082], [6.601, 8.799, 4.641], [9.767, 4.959, 1.769], [7.673, 1.646, 8.381], [7.597, 0.236, 1.176], [4.915, 7.198, 7.131], [2.165, 7.104, 6.164], [8.276, 8.166, 9.44], [6.937, 1.53, 5.314], [0.081, 4.647, 7.854], [1.616, 9.548, 2.346], [7.85, 7.23, 6.929], [3.77, 9.598, 5.177], [1.45, 5.925, 3.606], [9.877, 7.907, 3.843], [0.342, 7.127, 1.341], [9.222, 9.854, 7.142], [5.524, 6.995, 9.553], [7.72, 3.801, 0.218], [2.891, 1.579, 1.834], [5.179, 0.624, 3.625], [10.542, 7.484, 7.402], [10.681, 1.054, 2.684], [7.577, 6.23, 3.212], [1.488, 10.721, 10.748], [8.833, 5.46, 9.528], [3.857, 10.806, 9.28], [5.523, 1.701, 10.676], [4.674, 6.793, 3.573], [1.627, 9.719, 7.766], [4.636, 4.595, 10.163], [10.04, 9.416, 1.283], [6.355, 4.764, 8.086], [4.033, 2.961, 4.66], [9.52, 10.483, 9.663], [8.054, 2.482, 2.71]], "Sn": [[4.527, 5.496, 8.179], [1.992, 0.565, 8.922], [6.559, 8.245, 8.257], [1.028, 5.303, 1.737], [9.432, 0.775, 8.024], [1.009, 8.849, 0.534], [10.719, 9.998, 3.193], [9.335, 5.845, 7.586], [8.211, 9.68, 0.07], [2.051, 10.394, 5.917], [3.912, 6.346, 0.13], [0.561, 7.084, 4.907], [7.06, 2.098, 1.008]]}}, "run_times": ["melt and quench on the learned potential PET-MAD-S 1.6 (with VASP's single points, to correct its pressure), 6 runs (99 to 102 atoms): 2,735 to 3,788 s each on 16 vCPUs (AMD EPYC, Intel Xeon).", "r²SCAN+rVV10 relaxation in VASP, 6 runs (99 to 102 atoms): 925 to 4,494 s each on 16 vCPUs (AMD EPYC, Intel Xeon).", "r²SCAN response to a field in VASP, 4 runs (99 to 102 atoms): 2,077 to 3,892 s each on 16 vCPUs (AMD EPYC, Intel Xeon).", "r²SCAN+rVV10 force constants in VASP, 4 runs (99 to 102 atoms): 1,473 to 4,511 s each on 16 vCPUs (AMD EPYC, Intel Xeon).", "r²SCAN+rVV10 elastic constants in VASP, 6 runs (99 to 102 atoms): 2,316 to 4,194 s each on 16 vCPUs (AMD EPYC, Intel Xeon).", "HSE06 levels in VASP, 4 runs (99 to 102 atoms): 216 to 376 s each on 16 vCPUs (AMD EPYC, Intel Xeon).", "r²SCAN optical spectrum in VASP, 4 runs (99 to 102 atoms): 1,382 to 2,943 s each on 16 vCPUs (AMD EPYC, Intel Xeon)."]}